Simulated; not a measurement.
{"formula": "Ba3SmRu2O9", "space_group": "P6_3/mmc", "property": "electric field gradients and quadrupole couplings", "method": {"name": "r²SCAN", "program": "our DFT code", "known_error": "In our tests on 74 crystals, none a known magnet or with a U, 83 quadrupole couplings lay typically 10% from the measured ones, but small ones can be far off, and in four salts with nearly degenerate d orbitals Fe's Mössbauer splittings were mostly 1.6 to 3 times too large."}, "notes": ["The gradients are for atoms at rest. Vzz is the tensor's principal value of largest size. A coupling is the size of eQVzz/h, for the isotope's tabulated quadrupole moment Q (Stone, IAEA, INDC(NDS)-0833, 2021). A site's number counts its element's sites in the structure's order.", "The gradients are those of the magnetic state, whose order, uneven filling of the orbitals or slight distortion can give a site a gradient or an asymmetry that the structure's symmetry forbids. Where it makes a site's atoms differ, the largest is given. An NQR line leaves out the hyperfine field of that order, which would split it.", "Any hyperfine field from the 4f moments of Sm is left out.", "The remaining notes are on the crystal's structure and ground state.", "Sm is calculated as trivalent, with its 4f electrons held in the core, so their moment and levels are left out. Its PAW file is pslibrary's, regenerated with an added f projector that was set by agreement with VASP.", "Sm's empty 4f level may really lie below the conduction band, and narrow the gap.", "r²SCAN can choose the wrong magnetic order, or give one to a crystal that really has none."], "caution": "The crystal's structure or ground state is in some doubt; see the notes after the results.", "structure": {"cell": {"a": 5.942, "c": 14.7}, "sites": [["Ba", "2b", 0, 0, 0.25], ["Ba", "4f", "1/3", "2/3", 0.1032], ["Sm", "2a", 0, 0, 0], ["Ru", "4f", "1/3", "2/3", 0.6632], ["O", "6h", 0.5108, 0.0216, 0.25], ["O", "12k", 0.1771, 0.3542, 0.5917]], "relaxed_in": "r²SCAN", "starting_structure": "a measured one from the Crystallography Open Database"}, "values": {"sites": {"Ba1": {"Vzz_1e21_V_per_m2": 2.0, "asymmetry": 0.03, "isotope": "137Ba", "quadrupole_coupling_size_MHz": 11.4, "highest_NQR_line_MHz": 5.7}, "Ba2": {"Vzz_1e21_V_per_m2": 1.77, "asymmetry": 0.02, "isotope": "137Ba", "quadrupole_coupling_size_MHz": 10.1, "highest_NQR_line_MHz": 5.06}, "Sm": {"Vzz_1e21_V_per_m2": null}, "Ru": {"Vzz_1e21_V_per_m2": -9.86, "asymmetry": 0.08, "isotope": "101Ru", "quadrupole_coupling_size_MHz": 110, "highest_NQR_line_MHz": 32.9}, "O1": {"Vzz_1e21_V_per_m2": -5.17, "asymmetry": 0.09, "Vzz_axis": "at right angles to c", "isotope": "17O", "quadrupole_coupling_size_MHz": 3.2, "highest_NQR_line_MHz": 0.959}, "O2": {"Vzz_1e21_V_per_m2": 5.28, "asymmetry": 0.39, "Vzz_axis": "towards a neighbouring Ru", "isotope": "17O", "quadrupole_coupling_size_MHz": 3.27, "highest_NQR_line_MHz": 0.953}}}, "ground_state": {"method": "r²SCAN", "program": "our DFT code", "energy_above_hull_meV_per_atom": 0, "magnetic_order_without_4f_moments": "antiferromagnetic"}, "notes_on_the_results": {"notes": ["In 10²¹ V/m², Vzz comes out as −2.31 (asymmetry 0.05) at Sm. That isn't given as a value, since the 4f electrons are frozen as a round shell, which leaves out their own gradient.", "By Löwdin's projections, O1's p orbital along the axis of Vzz holds 1.73 electrons, and the two across it 1.61 each on average; O2's p orbital along the axis of Vzz holds 1.54 electrons, and the two across it 1.70 each on average. These counts move charge from anions to cations, so they compare only between sites with like neighbours, and to about 0.03 electron. In our tests an imbalance of under 0.2 electron followed the gradient poorly.", "The remaining notes are on the crystal's structure and ground state.", "Without a U, the gap in r²SCAN of a compound with moments on an open d shell can be several times too narrow.", "The ground state leaves out spin–orbit coupling, which is strong on Ru, and can change or remove the moments, and with them the order and any gap."]}, "run_times": {"this_property": ["Our DFT code, r²SCAN single point with electric field gradients (60 atoms, 72 k-points, spin-polarised): 2.0 min on 16 vCPUs (AMD EPYC).", "Our DFT code, r²SCAN single point (60 atoms, 72 k-points, spin-polarised): 3.4 min on 16 vCPUs (AMD EPYC).", "Together these used 86 vCPU-minutes."]}}